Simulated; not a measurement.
{"series": "Wet etching by water, with 4 further water molecules: Si–OSi(OH)₃, with OH or F on the centre", "what_changes": "the number of F groups on the centre", "about": "These values are gathered from the members' own records, and the series may have further members that aren't given here. A pair of members is compared in the methods that have both. The methods disagree on it if two put it in opposite orders, each by more than any stated margin, and it's otherwise too close to tell if one is within that margin. Signs are counted likewise. A percentage is null where the mean size is within the margin. Agreement between methods doesn't show that they're right.", "quantities": [{"quantity": "the free-energy barrier at 25 °C, in kJ/mol, as the largest rise from the separate reactants, their complex or an intermediate", "methods_and_checks": ["Each cluster is a free molecule, whose name gives the bond that breaks after a dash, or as atoms 1 and 2 of its SMILES, and one step's rate isn't a film's etch rate. The functionals' values are def2-TZVPD single points by PySCF 2.15.1, in SMD water unless another continuum is named, on B3LYP-D4's structures, which a learned potential proposed, and with B3LYP-D4's vibrations. Any CCSD(T) is Psi4 1.11's DLPNO, with MP2's correction to the basis limit and ωB97M-V's solvation. The separate reactants are the cluster alone, and the etchant with its waters, each at 1 mol/L but for water, which is pure. Every method's barrier is along the path whose top is the lowest found by ωB97M-V, though it may start from a minimum beside that path, and every method's highest free energy is on that same path, which needn't be the lowest by the other methods. These calculations missed their check against measurements. ωB97M-V's barriers are 13 kJ/mol (17%) off on average for molecules in water, and order 49 of 53 clearly different pairs rightly, but its differences are about as far off as the measured ones are large. Against films' etch rates it's 27 kJ/mol (30%) off for Si, Ge and their compounds, and 44 (54%) too low for metals' oxides. It orders only 24 of 35 clear pairs of films rightly, and wrongly makes nitride faster than silica in dilute HF, and Ge slower than Si in H₂O₂."], "members": [{"member": "Si(OH)₃–OSi(OH)₃", "note": "Associative.", "ωB97M-V": 78.0, "PBE0-D3(BJ)": 78.9, "r²SCAN-D4": 72.4, "LC-ωPBE-D3(BJ)": 78.5, "ωB97M-V in C-PCM": 89.0}, {"member": "Si(OH)₂F–OSi(OH)₃", "note": "Associative.", "ωB97M-V": 50.3, "PBE0-D3(BJ)": 55.6, "r²SCAN-D4": 50.6, "LC-ωPBE-D3(BJ)": 54.2, "ωB97M-V in C-PCM": 56.9}, {"member": "SiF₃–OSi(OH)₃", "note": "Associative. Its record lists a doubt.", "ωB97M-V": 35.1, "PBE0-D3(BJ)": 39.7, "r²SCAN-D4": 38.8, "LC-ωPBE-D3(BJ)": 40.2, "ωB97M-V in C-PCM": 40.8}], "agreement": {"margin": 4.0, "all methods": {"on_each_member's_sign": {"agree": 3, "disagree": 0}, "on_each_pair's_order": {"agree": 3, "disagree": 0}}, "PBE0-D3(BJ) against ωB97M-V": {"on_each_member's_sign": {"agree": 3, "disagree": 0}, "on_each_pair's_order": {"agree": 3, "disagree": 0}, "mean_difference": 3.6, "mean_absolute_difference_as_percent_of_the_mean_size": 6.6, "mean_absolute_difference_in_changes_between_members_as_percent_of_their_mean_size": 10.3}, "r²SCAN-D4 against ωB97M-V": {"on_each_member's_sign": {"agree": 3, "disagree": 0}, "on_each_pair's_order": {"agree": 3, "disagree": 0}, "mean_difference": -0.533, "mean_absolute_difference_as_percent_of_the_mean_size": 5.9, "mean_absolute_difference_in_changes_between_members_as_percent_of_their_mean_size": 21.7}, "LC-ωPBE-D3(BJ) against ωB97M-V": {"on_each_member's_sign": {"agree": 3, "disagree": 0}, "on_each_pair's_order": {"agree": 3, "disagree": 0}, "mean_difference": 3.17, "mean_absolute_difference_as_percent_of_the_mean_size": 5.8, "mean_absolute_difference_in_changes_between_members_as_percent_of_their_mean_size": 10.7}, "ωB97M-V in C-PCM against ωB97M-V": {"on_each_member's_sign": {"agree": 3, "disagree": 0}, "on_each_pair's_order": {"agree": 3, "disagree": 0}, "mean_difference": 7.77, "mean_absolute_difference_as_percent_of_the_mean_size": 14.3, "mean_absolute_difference_in_changes_between_members_as_percent_of_their_mean_size": 12.4}}}, {"quantity": "the path's highest free energy above the separate reactants at 25 °C, in kJ/mol", "methods_and_checks": ["Each cluster is a free molecule, whose name gives the bond that breaks after a dash, or as atoms 1 and 2 of its SMILES, and one step's rate isn't a film's etch rate. The functionals' values are def2-TZVPD single points by PySCF 2.15.1, in SMD water unless another continuum is named, on B3LYP-D4's structures, which a learned potential proposed, and with B3LYP-D4's vibrations. Any CCSD(T) is Psi4 1.11's DLPNO, with MP2's correction to the basis limit and ωB97M-V's solvation. The separate reactants are the cluster alone, and the etchant with its waters, each at 1 mol/L but for water, which is pure. Every method's barrier is along the path whose top is the lowest found by ωB97M-V, though it may start from a minimum beside that path, and every method's highest free energy is on that same path, which needn't be the lowest by the other methods. These calculations missed their check against measurements. ωB97M-V's barriers are 13 kJ/mol (17%) off on average for molecules in water, and order 49 of 53 clearly different pairs rightly, but its differences are about as far off as the measured ones are large. Against films' etch rates it's 27 kJ/mol (30%) off for Si, Ge and their compounds, and 44 (54%) too low for metals' oxides. It orders only 24 of 35 clear pairs of films rightly, and wrongly makes nitride faster than silica in dilute HF, and Ge slower than Si in H₂O₂."], "members": [{"member": "Si(OH)₃–OSi(OH)₃", "ωB97M-V": 78.0, "PBE0-D3(BJ)": 73.4, "r²SCAN-D4": 63.9, "LC-ωPBE-D3(BJ)": 78.5, "ωB97M-V in C-PCM": 89.0}, {"member": "Si(OH)₂F–OSi(OH)₃", "ωB97M-V": 50.3, "PBE0-D3(BJ)": 51.4, "r²SCAN-D4": 44.3, "LC-ωPBE-D3(BJ)": 54.2, "ωB97M-V in C-PCM": 56.9}, {"member": "SiF₃–OSi(OH)₃", "ωB97M-V": 35.1, "PBE0-D3(BJ)": 38.4, "r²SCAN-D4": 30.2, "LC-ωPBE-D3(BJ)": 40.2, "ωB97M-V in C-PCM": 40.8}], "agreement": {"margin": 4.0, "all methods": {"on_each_member's_sign": {"agree": 3, "disagree": 0}, "on_each_pair's_order": {"agree": 3, "disagree": 0}}, "PBE0-D3(BJ) against ωB97M-V": {"on_each_member's_sign": {"agree": 3, "disagree": 0}, "on_each_pair's_order": {"agree": 3, "disagree": 0}, "mean_difference": -0.0667, "mean_absolute_difference_as_percent_of_the_mean_size": 5.5, "mean_absolute_difference_in_changes_between_members_as_percent_of_their_mean_size": 18.4}, "r²SCAN-D4 against ωB97M-V": {"on_each_member's_sign": {"agree": 3, "disagree": 0}, "on_each_pair's_order": {"agree": 3, "disagree": 0}, "mean_difference": -8.33, "mean_absolute_difference_as_percent_of_the_mean_size": 15.3, "mean_absolute_difference_in_changes_between_members_as_percent_of_their_mean_size": 21.4}, "LC-ωPBE-D3(BJ) against ωB97M-V": {"on_each_member's_sign": {"agree": 3, "disagree": 0}, "on_each_pair's_order": {"agree": 3, "disagree": 0}, "mean_difference": 3.17, "mean_absolute_difference_as_percent_of_the_mean_size": 5.8, "mean_absolute_difference_in_changes_between_members_as_percent_of_their_mean_size": 10.7}, "ωB97M-V in C-PCM against ωB97M-V": {"on_each_member's_sign": {"agree": 3, "disagree": 0}, "on_each_pair's_order": {"agree": 3, "disagree": 0}, "mean_difference": 7.77, "mean_absolute_difference_as_percent_of_the_mean_size": 14.3, "mean_absolute_difference_in_changes_between_members_as_percent_of_their_mean_size": 12.4}}}, {"quantity": "the free energy of the whole reaction with the neutral reagent, between separate molecules with no explicit water at 25 °C, in kJ/mol", "methods_and_checks": ["Each cluster is a free molecule, whose name gives the bond that breaks after a dash, or as atoms 1 and 2 of its SMILES, and one step's rate isn't a film's etch rate. The functionals' values are def2-TZVPD single points by PySCF 2.15.1, in SMD water unless another continuum is named, on B3LYP-D4's structures, which a learned potential proposed, and with B3LYP-D4's vibrations. Any CCSD(T) is Psi4 1.11's DLPNO, with MP2's correction to the basis limit and ωB97M-V's solvation. The separate reactants are the cluster alone, and the etchant with its waters, each at 1 mol/L but for water, which is pure.", "Against eight measured equilibria, ωB97M-V's net reactions are 28 kJ/mol (109%) too favourable for the four in which HF replaces a borate's OH, and 6 (47%) off on average for the rest."], "members": [{"member": "Si(OH)₃–OSi(OH)₃", "ωB97M-V": 0.0, "PBE0-D3(BJ)": 0.2, "r²SCAN-D4": -0.7, "LC-ωPBE-D3(BJ)": 1.8, "CCSD(T)": 1.7, "ωB97M-V in C-PCM": 1.0}, {"member": "Si(OH)₂F–OSi(OH)₃", "ωB97M-V": 1.9, "PBE0-D3(BJ)": 2.2, "r²SCAN-D4": 1.5, "LC-ωPBE-D3(BJ)": 3.6, "CCSD(T)": 3.9, "ωB97M-V in C-PCM": 2.9}, {"member": "SiF₃–OSi(OH)₃", "ωB97M-V": -0.7, "PBE0-D3(BJ)": -0.2, "r²SCAN-D4": -0.9, "LC-ωPBE-D3(BJ)": 1.0, "CCSD(T)": 1.4, "ωB97M-V in C-PCM": 0.6}], "agreement": {"margin": 4.0, "all methods": {"on_each_member's_sign": {"agree": 0, "disagree": 0, "too_close_to_tell": 3}, "on_each_pair's_order": {"agree": 0, "disagree": 0, "too_close_to_tell": 3}}, "PBE0-D3(BJ) against ωB97M-V": {"on_each_member's_sign": {"agree": 0, "disagree": 0, "too_close_to_tell": 3}, "on_each_pair's_order": {"agree": 0, "disagree": 0, "too_close_to_tell": 3}, "mean_difference": 0.333, "mean_absolute_difference_as_percent_of_the_mean_size": null, "mean_absolute_difference_in_changes_between_members_as_percent_of_their_mean_size": null}, "r²SCAN-D4 against ωB97M-V": {"on_each_member's_sign": {"agree": 0, "disagree": 0, "too_close_to_tell": 3}, "on_each_pair's_order": {"agree": 0, "disagree": 0, "too_close_to_tell": 3}, "mean_difference": -0.433, "mean_absolute_difference_as_percent_of_the_mean_size": null, "mean_absolute_difference_in_changes_between_members_as_percent_of_their_mean_size": null}, "LC-ωPBE-D3(BJ) against ωB97M-V": {"on_each_member's_sign": {"agree": 0, "disagree": 0, "too_close_to_tell": 3}, "on_each_pair's_order": {"agree": 0, "disagree": 0, "too_close_to_tell": 3}, "mean_difference": 1.73, "mean_absolute_difference_as_percent_of_the_mean_size": null, "mean_absolute_difference_in_changes_between_members_as_percent_of_their_mean_size": null}, "CCSD(T) against ωB97M-V": {"on_each_member's_sign": {"agree": 0, "disagree": 0, "too_close_to_tell": 3}, "on_each_pair's_order": {"agree": 0, "disagree": 0, "too_close_to_tell": 3}, "mean_difference": 1.93, "mean_absolute_difference_as_percent_of_the_mean_size": null, "mean_absolute_difference_in_changes_between_members_as_percent_of_their_mean_size": null}, "ωB97M-V in C-PCM against ωB97M-V": {"on_each_member's_sign": {"agree": 0, "disagree": 0, "too_close_to_tell": 3}, "on_each_pair's_order": {"agree": 0, "disagree": 0, "too_close_to_tell": 3}, "mean_difference": 1.1, "mean_absolute_difference_as_percent_of_the_mean_size": null, "mean_absolute_difference_in_changes_between_members_as_percent_of_their_mean_size": null}}}]}